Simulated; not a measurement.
{"formula": "Tm2CuB4O10", "space_group": "P2_1/c", "property": "Bader charges", "method": {"name": "r²SCAN+U (U = 3 eV on Cu), with Bader's analysis of the density", "program": "our DFT code", "known_error": "In our tests on ten compounds of lanthanides with 4f in the core, our DFT code's charge on the lanthanide was 0.03 to 0.08 e higher than VASP's, and no other element's differed by more."}, "notes": ["Sites are numbered by element in the order of the structure's list, and are given only where an element's atoms differ by 0.05 e or more.", "A Bader charge is not an oxidation state: in a salt it's usually smaller, and in an alloy it also counts how the atoms share the space.", "Our own script averages the atoms' charges, and gives any maximum of the density on a bond between two like atoms of a non-metal or metalloid to those atoms.", "The remaining notes are on the crystal's structure and ground state.", "Tm is calculated as trivalent, with its 4f electrons held in the core, so their moment and levels are left out. Its PAW file is pslibrary's, regenerated with an added f projector that was set by agreement with VASP.", "Tm's empty 4f level may really lie below the conduction band, and narrow the gap.", "In our tests on ten oxides and oxychlorides of divalent Cu, the gap in r²SCAN with a U missed measured ones by 0.4 eV on average, and was from 1.0 too narrow to 0.4 too wide.", "r²SCAN+U can choose the wrong magnetic order, or give one to a crystal that really has none."], "caution": "The crystal's structure or ground state is in some doubt; see the notes after the results.", "structure": {"cell": {"a": 4.52, "b": 7.174, "c": 9.261, "beta": 90.25}, "sites": [["Tm", "4e", 0.0021, 0.1027, 0.665], ["Cu", "2a", 0, 0, 0], ["B", "4e", 0.4639, 0.731, 0.0803], ["B", "4e", 0.469, 0.0973, 0.163], ["O", "4e", 0.2144, 0.5903, 0.3338], ["O", "4e", 0.2321, 0.6088, 0.0404], ["O", "4e", 0.3218, 0.59, 0.6393], ["O", "4e", 0.336, 0.1644, 0.3012], ["O", "4e", 0.3519, 0.2205, 0.0473]], "relaxed_in": "r²SCAN+U (U = 3 eV on Cu)", "starting_structure": "a measured one from the Crystallography Open Database"}, "values": {"mean_charges_e": {"Tm": 2.26, "Cu": 1.23, "B": 2.43, "O": -1.55}, "charges_of_unlike_sites_e": {"O1": -1.49, "O2": -1.52, "O3": -1.54, "O4": -1.6, "O5": -1.59}, "mean_basin_volumes_Å3": {"Tm": 11.8, "Cu": 8.8, "B": 1.2, "O": 11.3}}, "ground_state": {"method": "r²SCAN+U", "program": "our DFT code", "energy_above_hull_meV_per_atom": 0, "magnetic_order_without_4f_moments": "ferromagnetic", "kind_of_order_is_decided_in_this_method": false}, "notes_on_the_results": {"notes": ["The remaining notes are on the crystal's structure and ground state.", "The magnetic order is undecided, since the lowest states are too close to rank with confidence."]}, "run_times": {"this_property": ["Our DFT code, r²SCAN+U single point with Bader charges (34 atoms, 120 k-points, spin-polarised): 70 s on 16 vCPUs (AMD EPYC)."]}}